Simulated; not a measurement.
{"fragment": "HfCp(NH)Cl3", "formula": "HfC5H6NCl3", "abbreviations": {"Cp": "cyclopentadienyl, C5H5"}, "face": "HfN(100)", "about": "Part of a network of reactions for the thermal atomic layer deposition of HfN on itself. The slab was cut from the crystal at rev-vdW-DF2's lattice (a = 4.529 Å), and is 6.9 Å thick, with its lowest 50% of atoms held and Hf and N outermost. In rev-vdW-DF2 it had the lowest surface energy of 6 endings with the film's own formula, of 6 low-index faces that aren't polar, each in its smallest cell. In rev-vdW-DF2's tests of this slab with Cl, CO and an adatom, a finer k-mesh than the energies' moved an energy of adsorption by up to 0.02 eV (1.1%), a wider cell (where the site was the same) by 0.01 eV (0.6%), and more held layers by 0.07 eV (3.0%), where the percentages are of those energies' mean size. Its low work function can bring the program's warning of density in the vacuum, but 7.5 Å more vacuum moved the energies of NH₃, NH₂ and Br by at most 0.001 eV (0.1% of their binding). Vibrations are taken on a rigid slab, so by the reduced mass the stretch of a bond to one of its N, other than H's, can be a quarter or more too low.", "method": "Plane-wave PAW DFT. rev-vdW-DF2 made the structures and vibrations, from starts that learned potentials proposed, and r²SCAN+rVV10, optB88-vdW and RPBE are single points on those structures. optB88-vdW is close kin to rev-vdW-DF2, so their agreement shows little, and RPBE has no dispersion, so it binds large fragments too weakly. A star marks what is adsorbed. Each fragment is alone in its cell on a clean face, where a film that grows is crowded and rough. Energies are electronic, with no zero-point energy unless they say so. The slab is Hf60N60, with its lowest 60 atoms held, in a cell of 1.54 nm² by 25 Å, with a dipole correction. Its k-mesh is 2×2 shifted for structures and 3×3 shifted for energies, which are extrapolated from a Gaussian smearing of 0.2 eV. Each energy had a search for lower electronic states. rev-vdW-DF2's also tested for a magnet, and the other methods have spin only where it found one. Free molecules and solids were relaxed in rev-vdW-DF2 too, in cells and meshes of their own, and each method has one cutoff for them and the slab. Atoms count as bonded within 1.22 times the sum of their covalent radii plus 0.1 Å, and hollows of different stacking aren't told apart. Wavenumbers are with the slab held still, so by the reduced mass the stretch of a bond to one of its atoms is too low, by up to about half where that atom is much the lighter.", "search": "The learned potential PET-MAD relaxed 112 starts, which were made by docking it at random sites. It then tried 96 changes to the lowest. Another learned potential relaxed 144 more starts. DFT relaxed 3 of the proposed structures.", "known_errors": ["Against 9 binding energies of H, O and small molecules on Ru, Rh and Ir, derived from measurements, the mean absolute error was 0.33 eV (29% of the mean size) in rev-vdW-DF2, 0.49 (43%) in r²SCAN+rVV10, 0.33 (29%) in optB88-vdW and 0.29 (25%) in RPBE. In rev-vdW-DF2, all of them were too strong. RPBE's error is mostly that of NH₃ and two alkanes, which it binds too weakly or not at all. In rev-vdW-DF2, 7 differences between them of over 0.2 eV (0.61 on average) were 25% off, and 100% had the right sign. So rev-vdW-DF2 missed our pass mark (0.2 eV and 25%, with differences under 50% off and 85% right in sign). Trends between faces are barely tested. No measured case had a halogen, a precursor or a large ligand, or was on Mo or a compound.", "In all 26 whole reactions that were checked against tabulated enthalpies (of metal halides, carbonyls and RuO₄), all four methods put the way from the gaseous precursor to the film too far uphill, by a mean 1.6 to 1.9 eV a molecule (47% to 57% of the mean size). Their spread doesn't show this error, and how it's shared among the steps is unknown.", "A random 75 early fragments were searched again, about three times as hard and from another seed. In rev-vdW-DF2 that found a state over 0.1 eV lower (3% of a mean formation energy) in 6 of them, by at most 0.8 eV. The larger ones among them had had about 50 to 65 starts on PET-MAD, where later ones have 112."], "first_starts_that_became_something_else_on_PET-MAD": {"HfCp(NH)Cl2* + Cl*": 42, "Hf(cyclo[CH(NH)CHCHCHCH])Cl3*": 5, "Hf(NH)Cl3* + (Cp)*": 3, "HfCpCl3* + NH*": 3, "others": 2}, "formation_energy_eV": {"reaction": "Hf(solid) + 5 CH4(g) + 3 HCl(g) + NH3(g) → HfCp(NH)Cl3* + 10 H2(g)", "rev-vdW-DF2": -4.59, "r²SCAN+rVV10": -5.03, "optB88-vdW": -5.23, "RPBE": -1.84, "range": "3.39 eV, 81% of their mean size (0.64 eV without RPBE)", "signs": "agree"}, "in_rev-vdW-DF2": {"bonded": "Hf to 1 Hf; Cl to 1 Hf (×3); N to 1 Hf", "bonds_to_the_slab_Å": {"Hf1–Hf(s)": [3.49], "Cl12–Hf(s)": [2.59], "Cl13–Hf(s)": [2.59], "Cl14–Hf(s)": [2.6], "N15–Hf(s)": [2.12]}, "own_bonds_Å": {"Hf1–C2": 2.53, "Hf1–C4": 2.5, "C2–C4": 1.42, "Hf1–C6": 2.48, "C4–C6": 1.42, "Hf1–C8": 2.5, "C6–C8": 1.42, "Hf1–C10": 2.53, "C2–C10": 1.42, "C8–C10": 1.42, "Hf1–Cl12": 2.68, "Hf1–Cl13": 2.58, "Hf1–Cl14": 2.57, "Hf1–N15": 1.99}, "bader_charge_e": -1.42, "bader_charges_e": {"Hf1": 2.22, "C2": -0.14, "C4": -0.13, "C6": -0.15, "C8": -0.14, "C10": -0.14, "Cl12": -0.72, "Cl13": -0.71, "Cl14": -0.71, "N15": -1.41}, "work_function_eV": {"clean": 2.87, "with_it": 3.05}, "d_band_centre_of_the_bonded_atoms_when_clean_eV": 1.44, "largest_move_of_a_slab_atom_Å": 0.25, "wavenumbers_cm-1": "38 48 49 72 77 91 105 124 138 182 212 221 223 229 232 249 269 281 285 466 482 601 606 644 721 802 805 817 836 836 891 903 1009 1014 1059 1060 1130 1252 1366 1369 1430 1436 3139 3142 3154 3158 3167 3420", "poses_and_their_eV_above_it_on_the_structures_mesh": [["Hf to 1 Hf; Cl to 1 Hf (×3); N to 1 Hf", 0.0], ["Hf to 2 Hf; Cl to 1 Hf (×2); Cl to 2 Hf; N to 1 Hf", 1.03]], "structure_Å": "Hf1 0.00 0.00 3.02; C2 -0.78 -0.92 5.25; H3 -1.33 -1.85 5.26; C4 -1.34 0.38 5.10; H5 -2.40 0.60 4.99; C6 -0.28 1.32 5.10; H7 -0.38 2.39 4.98; C8 0.94 0.60 5.26; H9 1.93 1.03 5.27; C10 0.63 -0.78 5.35; H11 1.34 -1.59 5.43; Cl12 2.27 -1.35 2.56; Cl13 1.59 1.97 2.53; Cl14 -0.98 -2.32 2.53; N15 -1.55 0.95 2.22; H16 -2.29 1.45 2.72; Hf(s) -1.64 1.00 0.11; Hf(s) 2.27 -1.35 -0.03; Hf(s) 1.50 1.79 -0.06; Hf(s) -0.86 -2.15 -0.06"}, "run_times": ["a search for a fragment's poses with the learned potential PET-MAD (136 atoms): 1,455 s on 16 vCPUs (Intel Xeon).", "relaxations with a learned potential, and not DFT (136 atoms): 38 s on one shared H100.", "rev-vdW-DF2 relaxation of a slab, 4 runs (120 to 136 atoms): 125 to 2,060 s each on 16 vCPUs (AMD EPYC, Intel Xeon).", "a run of the DFT code that needed more memory, 2 runs (120 to 136 atoms): 373 to 1,107 s each on 16 vCPUs (Intel Xeon).", "rev-vdW-DF2 single point on a slab, with a search for lower electronic states, 2 runs (120 to 136 atoms): 620 to 928 s each on 32 vCPUs (AMD EPYC).", "r²SCAN+rVV10 single point on a slab, with a search for lower electronic states, 2 runs (120 to 136 atoms): 704 to 899 s each on 16 vCPUs (AMD EPYC, Intel Xeon).", "optB88-vdW single point on a slab, with a search for lower electronic states, 2 runs (120 to 136 atoms): 219 to 502 s each on 16 vCPUs (AMD EPYC, Intel Xeon).", "RPBE single point on a slab, with a search for lower electronic states, 2 runs (120 to 136 atoms): 154 to 162 s each on 16 vCPUs (AMD EPYC).", "rev-vdW-DF2 single point on a slab, with a search for lower electronic states (120 atoms): 70 s on 16 vCPUs (AMD EPYC).", "rev-vdW-DF2 force constants of an adsorbate by finite differences in the DFT code, 3 runs (136 atoms): 1,426 to 1,949 s each on 16 vCPUs (AMD EPYC)."]}